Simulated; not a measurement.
{"formula": "Cs2Hg6S7", "space_group": "P4_2nm", "property": "relaxed structure and ground state", "method": {"name": "PBE", "program": "dft", "in_general": "The crystal is relaxed with density functional theory in a plane-wave PAW code, using PBE, a GGA functional, with spin. DFT starts from a learned potential's guess (PET-MAD or PET-OMat) where that lies near the starting structure, and from the starting structure too where the guess goes far. A few collinear magnetic orders are tried wherever a moment survives, and the relaxation keeps the starting symmetry unless such an order lowers it. All this is at 0 K, for perfectly ordered crystals, without zero-point energy, spin–orbit coupling, a Hubbard U or long-range dispersion forces."}, "values": {"volume_Å3_per_atom": 29.16, "density_g_per_cm3": 6.43, "formation_energy_eV_per_atom": -0.423, "band_gap_eV": 0.6, "least_direct_gap_eV": 0.61, "magnetic_order": "none"}, "structure": {"cell": {"a": 14.337, "c": 4.257}, "sites": [["Cs", "4c", 0.1709, 0.1709, 0], ["Hg", "4c", 0.4028, 0.4028, 0.0994], ["Hg", "8d", 0.0713, 0.6543, 0.0014], ["S", "2a", 0, 0, 0.28], ["S", "4c", 0.3186, 0.3186, 0.4886], ["S", "8d", 0.0245, 0.3097, 0.5013]], "relaxed_in": "PBE", "starting_structure": "a measured one from the Crystallography Open Database", "before_relaxation": {"space_group": "P4_2nm", "cell": {"a": 14.063, "c": 4.189}, "sites": [["Cs", "4c", 0.1689, 0.1689, 0], ["Hg", "4c", 0.4008, 0.4008, 0.1013], ["Hg", "8d", 0.0741, 0.6525, 0.0085], ["S", "2a", 0, 0, 0.2851], ["S", "4c", 0.3172, 0.3172, 0.5038], ["S", "8d", 0.0207, 0.308, 0.5071]]}}, "measured": ["Measured at 215 K: a = 14.063 Å and c = 4.189 Å (Bugaris and Ibers, Acta Crystallographica E, 2008; COD 2219453). The relaxed volume is 5.6% larger. In the measured cell, the relaxed fractional coordinates put every atom within 0.06 Å of its measured place."], "notes_on_the_results": {"notes": ["Relaxed Cs₂Hg₆S₇: space group P4_2nm, 30 atoms in the primitive cell, 29.16 Å³ per atom, 6.43 g/cm³", "Neighbours: Cs has 7 S at 3.59 to 3.70 Å. Hg1 has 3 S (1 at 2.38, 1 at 2.39 and 1 at 3.11 Å, the nearest two 170° apart) [HgS₃, flat, with angles of 89, 101 and 170°; 3 more S at 3.50 to 3.54 Å]. Hg2 has 4 S at 2.52 to 2.84 Å [HgS₄, with angles of 97 to 120°]. S1 has 2 Hg at 2.39 Å (111° apart) and 2 Cs at 3.66 Å. S2 has 4 Hg (1 at 2.38, 2 at 2.84 and 1 at 3.11 Å) and 2 Cs at 3.65 and 3.70 Å. S3 has 3 Hg (1 at 2.52, 1 at 2.58 and 1 at 2.59 Å) and 2 Cs at 3.59 Å. The shortest Hg–Hg distance is 3.94 Å.", "Formation energy: −0.423 eV per atom, from bcc Cs (space group Im-3m), bcc Hg (space group Im-3m; PBE puts this form 12 meV per atom lower than α-Hg) and orthorhombic S₈ (space group Fddd).", "Magnetism: no moments survive from a start with parallel spins.", "Band gap (PBE): 0.60 eV, indirect, from a point near k = (0.22, 0, 0) to Γ. At their nearest, the two edges' k-points lie 0.10 Å⁻¹ apart. The least direct gap is 0.61 eV, at Γ. Here k is in the reciprocal axes of the conventional cell."]}, "run_times": {"this_calculation": ["PBE single point, 3 runs (30 atoms): from 39 s (48 k-points) to 46 s (81 k-points) on 4 vCPUs (AMD EPYC), summing to 2.1 min.", "PBE relaxation (30 atoms, 20 k-points, 7 steps): 66 s on 16 vCPUs (Intel Xeon).", "PBE single point with band energies, 2 runs (30 atoms, 32 k-points): 30 s (bands at 11 k-points) and 55 s (bands at 43 k-points) on 16 vCPUs.", "PBE single point with band energies (30 atoms, 32 k-points, bands at 8 k-points): 35 s on 4 vCPUs (AMD EPYC).", "Together these used 51 vCPU-minutes."]}}